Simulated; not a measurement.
{"formula": "NiGa2TeO6", "space_group": "C2/c", "property": "refractive index and optical absorption", "method": {"name": "r²SCAN+U by independent particles, moved to HSE06's gap, without excitons, local fields, phonons or spin–orbit coupling", "program": "dft", "known_error": "We have no test on magnets, and in our tests on 54 other crystals with direct gaps over 1.2 eV, it missed the refractive index measured below the gap by 3% on average."}, "notes": ["In a magnet one shift for all transitions is crude, and those within an ion's own shell, which colour many such crystals, are missing. If p, d or f levels of Te form a band edge, spin–orbit coupling mixes them, which can brighten a weak or forbidden transition, though not one that parity forbids, and can shrink the spread between polarisations.", "The onsets share the error of HSE06's gap. In our tests on 44 magnetic insulators of 3d metals, HSE06 missed the measured gap, mostly an edge of absorption, by 0.7 eV on average, and was usually too wide.", "The remaining notes are on the crystal's structure and ground state.", "In our tests on oxides of divalent Mn or Ni, the gap in r²SCAN with a U was mostly too narrow, by up to 1.8 eV.", "r²SCAN+U can choose the wrong magnetic order, or give one to a crystal that really has none."], "structure": {"cell": {"a": 10.397, "b": 8.547, "c": 5.471, "beta": 102.75}, "sites": [["Ni", "4e", 0, 0.0897, 0.25], ["Ga", "8f", 0.2136, 0.4002, 0.2669], ["Te", "4e", 0, 0.7159, 0.25], ["O", "8f", 0.0991, 0.1067, 0.638], ["O", "8f", 0.1169, 0.2355, 0.1027], ["O", "8f", 0.1661, 0.4288, 0.5644]], "relaxed_in": "r²SCAN+U (U = 2.4 eV on Ni)", "starting_structure": "a calculated one from the Alexandria database"}, "values": {"refractive_index_at_long_wavelengths": 2.06, "electronic_permittivity": 4.22, "refractive_index_at_589_nm": 2.11, "refractive_index_at_589_nm_by_polarisation": {"along b": 2.05, "at 24° from a": 2.13, "at 11° from c": 2.16}, "birefringence_at_long_wavelengths": 0.1, "birefringence_at_589_nm": 0.113, "abbe_number": 25, "onset_of_direct_absorption_at_1_per_μm_eV": 4.04, "onset_above_band_gap_eV": 0.11, "onset_of_direct_absorption_at_10_per_μm_eV": 4.13, "direct_absorption_at_589_nm_per_μm": 0, "efficiency_of_an_ideal_solar_cell_0.5_μm_thick_by_direct_absorption_percent": 0.0}, "ground_state": {"method": "r²SCAN+U", "program": "dft", "energy_above_hull_meV_per_atom": 57, "magnetic_order": "antiferromagnetic"}, "notes_on_the_results": {"notes": ["Every transition is moved up by 0.90 eV, which makes the least direct gap 4.04 eV, as in HSE06. The band gap in HSE06 is 3.94 eV, and without phonons nothing is absorbed between the two.", "The transition across r²SCAN+U's least direct gap is weak: its Kane energy 2|p|²/m is 0.36 eV, as a mean over polarisations. The first transition at that point whose mean Kane energy is 1 eV or more lies 1.72 eV higher. But absorption is strong just above that gap, so the transition across the least direct gap doesn't describe the edge.", "Some polarisation reaches 1 per μm at 4.04 eV, and at 4.19 eV all of them do, a spread of 0.15 eV. The first polarisation lies nearly perpendicular to the bc plane and the last at 15° from c, 82° apart.", "Up to 11 eV, the mean ε₂, smoothed by 0.1 eV, has a peak of 6.0 at 6.5 eV."]}, "run_times": {"this_property": ["HSE06 single point with band energies (40 atoms, 12 k-points, bands at 7 k-points, spin-polarised): 92 s on 16 vCPUs (AMD EPYC).", "r²SCAN+U single point with independent-particle optics (40 atoms, 90 k-points, 320 bands, k·p interpolation between the k-points, spin-polarised): 3.9 min on 16 vCPUs (AMD EPYC).", "r²SCAN+U single point with independent-particle optics (40 atoms, 90 k-points, 1 k-point for the optics, 80 empty bands, spin-polarised): 1.9 min on 16 vCPUs (AMD EPYC).", "Together these used 2.0 vCPU-hours."]}}